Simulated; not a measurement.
{"material": "P4/mbm V₃B₂(100) on P4/mmm TiAlN₂(001) [rock salt (100)]", "family": "joints between two conductors", "design": {"substrate": "TiAlN2", "film": "V3B2", "fit": 1}, "method": "One abrupt interface between two stoichiometric slabs in vacuum, at 0 K, with the film strained to the substrate. Indices are on the axes of each space group's standard setting. Each crystal was relaxed beforehand in r²SCAN+rVV10 in VASP. The learned potential PET-MAD ranked its faces and endings, and with D3 chose the arrangement, and but for magnetic metals and some other magnets set the film's thinning and inner displacements and each slab's far face, which DFT holds as they are. r²SCAN+rVV10 in our DFT code (PAW, 480 eV, dipole correction) relaxed up to 6 Å on each side of the interface, and the same atoms of each slab alone, for up to three pairs of endings. The values are those of the pair with the highest work of separation less the cost of its two cuts, which is the potential's less what the bare slabs gain in DFT.", "check_against_measurements": {"summary": "The works were compared with published values for 30 pairs. The 6 pairs of solid elements, whose values rest on estimated surface energies, were 0.27 J/m² off (root mean square), but the 24 of a metal on a carbide, nitride or boride, mostly measured as liquid drops and then raised by 28% (the median by which the solid metals' calculated surface energies exceed their liquids' measured surface tensions), were 1.3 J/m² too high on average, and their differences hardly beat predicting none (1.15 against 1.26 J/m²). The work functions of 41 faces, nearly all of elements, were 0.31 eV off, and 0.11 eV too low on average. Works between other compounds, and the distance, are unchecked. About a fifth of the library was added after this comparison: most of its magnets, ordered alloys and semimetals, every crystal of over 24 atoms, and those with Pr, Nd or a noble gas.", "properties": {"work of separation": {"bar": "missed, with an error in a change of 1.18 J/m², against a bar of 0.45 and 1.44 for predicting no change", "least_change_taken_as_resolved": "1.45 J/m²"}, "contact potential": {"bar": "missed, with an error in a change of 0.41 eV, against a bar of 0.30 and 0.82 for predicting no change", "least_change_taken_as_resolved": "0.45 eV"}}}, "warnings": ["Under this face, TiAlN₂'s ordered cell has planes with unlike shares of Al and Ti, where a random alloy's are alike. So its bare levels and the values belong to this ordering and ending, and needn't be the alloy's.", "TiAlN₂ is a small ordered cell, which stands for a crystal whose mixed atoms are usually disordered.", "Nothing tests how far the two crystals would react in time, or whether this interface could be grown. Other faces, endings or oxygen contents can give very different values."], "substrate": {"formula": "TiAlN2", "space_group": "P4/mmm", "lattice_lengths_A": [2.923, 2.923, 4.207], "face": "(001)", "cells_in_the_ending": 1, "outer_planes_before_relaxing": "TiN, AlN at 2.1 Å", "on_the_relaxed_bare_face": "each element's outermost atom lies at a depth of 0.0 Å for N, 0.0 Å for Ti and 2.1 Å for Al", "bare_work_function_eV": 1.67}, "film": {"formula": "V3B2", "space_group": "P4/mbm", "lattice_lengths_A": [5.698, 5.698, 3.003], "face": "(100)", "cells_in_the_ending": 1, "outer_planes_before_relaxing": "V, B at 0.6 Å, V at 1.0 Å, V at 1.8 Å", "on_the_relaxed_bare_face": "each element's outermost atom lies at a depth of 0.0 Å for V and 0.7 Å for B", "note": "The lattice lengths are the unstrained crystal's, and the bare levels the strained film's.", "bare_work_function_eV": 3.66}, "fit": "1 cell of V₃B₂(100) on 2 of TiAlN₂(001), with [001] along [100], in 17.1 Å² and 44 atoms; the film is strained by +2.6% and −2.6% in the plane and +0.3% along its normal", "values": {"work_of_separation_J_per_m2": 4.39, "shortest_distance_across_A": 2.03, "contact_potential_eV": 1.99}, "standard_errors": {"work_of_separation_J_per_m2": 0.04, "contact_potential_eV": 0.3, "shortest_distance_across_A": 0.02}, "definitions": {"work_of_separation_J_per_m2": "The energy to part the interface into two relaxed slabs, with the film still strained.", "shortest_distance_across_A": "The shortest distance between an atom of the substrate and one of the film.", "contact_potential_eV": "The film's work function less the substrate's, on the bare faces that join.", "standard_errors": "Rough allowances for tied endings, a field in a slab, charge in r²SCAN's bands or a semimetal's gap on the k-mesh. They aren't statistical, and leave out the method's own error."}, "search": ["the learned potential PET-MAD, with D3's dispersion, relaxed 48 placings of 6 pairs of endings, and has a work of separation of 4.25 J/m² for this one", "TiAlN₂ ends, before relaxing and in one cell of its face, in TiN, AlN at 2.1 Å", "V₃B₂ ends, before relaxing and in one cell of its face, in V, B at 0.6 Å, V at 1.0 Å, V at 1.8 Å", "TiAlN₂'s indices are on its ordered cell's axes, and its (001) is the (100) face of its parent rock salt"], "other_endings": ["in the same DFT with V₃B₂ ending in V, B at 0.4 Å, V at 1.0 Å, B at 1.6 Å, which ranks 0.11 J/m² behind: contact potential +2.60 eV and work of separation 4.46 J/m², with a bare work function of 4.27 eV for V₃B₂ and V–N nearest across (its joined cell's furthest atom, of N, moved 0.20 Å)", "in the same DFT with V₃B₂ ending in B, V at 0.4 Å, V at 1.2 Å, B at 1.6 Å, which ranks 0.55 J/m² behind: contact potential +3.05 eV and work of separation 3.86 J/m², with a bare work function of 4.72 eV for V₃B₂ and B–Ti nearest across (its joined cell's furthest atom, of B, moved 0.49 Å)", "another pair of endings ties with the first, in this ranking or in the potential's alone, so its values could have come first"], "bonding": "shortest distance across 2.03 Å (V–N, the film's atom first); contacts within 1.17 times their covalent radii and 0.7 Å of both atoms' shortest: V–N 5.9 per nm² at 2.03 Å, B–Ti 11.7 per nm² at 2.51 Å, V–Ti 17.6 per nm² at 2.71–2.97 Å", "structure": {"cell_A": [[2.923, 0.0, 0.0], [0.0, 5.847, 0.0], [0.0, 0.0, 36.0]], "symbols": "Al N Ti N Al N Ti N Al N Ti N Al N Ti N Al N Ti N Al N Ti N B V V B V B V V B V B V V B V B V V B V", "substrate_atoms": 24, "positions_from_the_learned_potential_A": [[2.92, 0.0, 6.62], [1.46, 1.46, 6.53], [1.46, 1.46, 8.69], [2.92, 5.85, 8.69], [0.0, 0.0, 10.77], [1.46, 1.46, 10.77], [1.46, 1.47, 12.89], [0.0, 0.0, 12.84], [0.0, 5.8, 14.96], [1.46, 1.5, 14.91], [1.46, 1.4, 17.06], [2.92, 5.83, 16.83], [2.92, 2.93, 6.62], [1.46, 4.39, 6.53], [1.46, 4.38, 8.69], [2.92, 2.92, 8.69], [0.0, 2.92, 10.77], [1.46, 4.39, 10.77], [1.46, 4.37, 12.88], [0.0, 2.92, 12.8], [0.0, 2.97, 15.06], [1.46, 4.36, 14.88], [1.46, 4.47, 17.52], [0.0, 2.93, 17.01], [2.92, 0.3, 29.47], [1.46, 4.63, 29.22], [1.46, 1.61, 28.55], [2.92, 3.32, 28.12], [2.92, 5.54, 27.43], [2.92, 1.97, 26.89], [1.46, 3.64, 26.43], [1.46, 0.74, 25.66], [2.92, 4.89, 25.25], [2.92, 2.62, 24.64], [2.92, 0.34, 24.0], [1.46, 4.5, 23.6], [1.46, 1.58, 22.82], [2.92, 3.26, 22.43], [2.92, 5.54, 21.77], [2.92, 1.96, 21.17], [1.46, 3.65, 20.76], [1.46, 0.72, 20.03], [2.92, 4.85, 19.58], [2.92, 2.63, 19.0]], "relaxed_positions_A": [[2.92, 0.0, 6.62], [1.46, 1.46, 6.53], [1.46, 1.46, 8.69], [2.92, 5.85, 8.69], [0.0, 0.0, 10.77], [1.46, 1.46, 10.77], [1.46, 1.48, 12.91], [0.0, -0.0, 12.85], [0.0, 5.79, 15.02], [1.46, 1.5, 14.95], [1.46, 1.4, 17.15], [2.92, 5.81, 16.91], [2.92, 2.93, 6.62], [1.46, 4.39, 6.53], [1.46, 4.38, 8.69], [2.92, 2.92, 8.69], [0.0, 2.92, 10.77], [1.46, 4.39, 10.77], [1.46, 4.36, 12.88], [0.0, 2.92, 12.81], [0.0, 2.96, 15.11], [1.46, 4.36, 14.91], [1.46, 4.43, 17.58], [0.0, 2.92, 17.06], [2.92, 0.32, 29.51], [1.46, 4.65, 29.26], [1.46, 1.64, 28.59], [2.92, 3.34, 28.16], [2.92, 5.57, 27.47], [2.92, 1.99, 26.93], [1.46, 3.66, 26.47], [1.46, 0.77, 25.7], [2.92, 4.92, 25.29], [2.92, 2.64, 24.67], [2.92, 0.36, 24.03], [1.46, 4.53, 23.64], [1.46, 1.61, 22.86], [2.92, 3.29, 22.46], [2.92, 5.57, 21.79], [2.92, 1.99, 21.2], [1.46, 3.68, 20.78], [1.46, 0.76, 20.04], [2.92, 4.88, 19.57], [2.92, 2.65, 19.07]], "largest_force_eV_per_A": 0.05}, "run_times": ["structure search with the learned potential PET-MAD and D3 (44 atoms): 180 s on 16 vCPUs (AMD EPYC).", "r²SCAN+rVV10 relaxation of a slab in our DFT code, 7 runs (20 to 44 atoms): 28 to 259 s each on 16 vCPUs (AMD EPYC, Intel Xeon).", "r²SCAN+rVV10 single point of a slab in our DFT code, 7 runs (20 to 44 atoms): 13 to 61 s each on 16 vCPUs (AMD EPYC, Intel Xeon)."]}